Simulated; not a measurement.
{"formula": "Be2SnSiAs4", "space_group": "I-4", "property": "Mössbauer parameters", "of": {"nucleus": "119Sn"}, "method": {"name": "r²SCAN", "program": "dft", "known_error": "In our tests its isomer shifts missed 27 measured ones by 0.12 mm/s on average, and its splittings were typically a quarter off, and too large for tin(II)."}, "notes": ["The parameters are for atoms at rest. Velocities are for the γ ray of 23.87 keV. The splitting has the sign of eQVzz, for the excited level's tabulated quadrupole moment Q of −132 mb (Stone, IAEA, INDC(NDS)-0833, 2021).", "The isomer shift is against CaSnO₃ or SnO₂, from the density at the nucleus by a straight line that is fitted to the measured shifts of 27 sites. How well it ranks similar crystals hasn't been tested.", "Spin–orbit coupling is left out, which can move the gradients at and beside Sn. In our tests it moved some heavy elements' by next to nothing, and Bi's in Bi₂Se₃ by over half.", "The remaining notes are on the crystal's structure and ground state.", "With spin–orbit coupling a gap in r²SCAN is usually too narrow, so it needn't be nearer the real one than the gap without."], "values": {"sites": {"Sn": {"isomer_shift_mm_per_s": 1.78, "quadrupole_splitting_mm_per_s": 0.04, "Vzz_1e21_V_per_m2": -0.54, "asymmetry": 0, "Vzz_axis": "along c"}}}, "structure": {"cell": {"a": 5.475, "c": 10.974}, "sites": [["Be", "2a", 0, 0, 0], ["Be", "2c", 0, 0.5, 0.25], ["Sn", "2b", 0, 0, 0.5], ["Si", "2d", 0, 0.5, 0.75], ["As", "8g", 0.2164, 0.23, 0.1322]], "relaxed_in": "r²SCAN", "starting_structure": "a calculated one from the Open Quantum Materials Database"}, "ground_state": {"method": "r²SCAN", "program": "dft", "energy_above_hull_meV_per_atom": 14, "magnetic_order": "none"}, "notes_on_the_results": {"notes": ["By Löwdin's projections, Sn's valence shell holds 1.29 s and 2.23 p electrons, of which the p orbital along the axis of Vzz holds 0.76 electrons, and the two across it 0.74 each on average. These counts move charge from anions to cations, so they compare only between sites with like neighbours, and to about 0.03 electron. In our tests an imbalance of under 0.2 electron followed the gradient poorly. In a few test crystals an s electron was worth about +3.6 mm/s of shift, and a p electron −0.4.", "The remaining notes are on the crystal's structure and ground state.", "At its size, the gap in r²SCAN is typically 20 to 40% too narrow, by our tests, and can be under half the real one."]}, "run_times": {"this_property": ["r²SCAN single point with electric field gradients (8 atoms, 245 k-points): 11 s on 4 vCPUs (AMD EPYC).", "r²SCAN single point (8 atoms, 245 k-points): 14 s on 4 vCPUs (AMD EPYC).", "Together these used 1.7 vCPU-minutes."]}}